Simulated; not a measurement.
{"formula": "Li2CaMgCl6", "space_group": "R3", "property": "effective masses", "method": {"name": "r²SCAN without spin–orbit coupling or phonons, as the bare bands' conductivity masses, averaged over each edge's carriers at 300 K", "program": "The DFT code and BoltzTraP2 26.3.1", "known_error": "We have no test on bands as narrow as its holes', whose masses depend strongly on the functional, and whose real carriers often hop as small polarons, while in our tests the electrons' masses of 12 semiconductors were 8% off HSE06's."}, "notes": ["A carrier's mass is the harmonic mean over directions.", "The distance to the next band is the least at one k-point, among the states within 0.1 eV of the edge.", "Coordinates of k are in the reciprocal axes of the conventional cell.", "The remaining notes are on the crystal's structure and ground state.", "The gap of a halide in r²SCAN is typically 25 to 35% too narrow, by our tests."], "caution": "Some of these results are doubtful; see the notes after them.", "values": {"electron_mass_mₑ": 1.5, "electron_masses_by_direction_mₑ": {"in the ab plane": 1.3, "along c": 1.9}, "electron_density_of_states_mass_mₑ": 3.5, "effective_density_of_conduction_states_at_300_K_per_cm3": 1.6e+20, "conduction_bottom_at": "zone-boundary point k = (0, 0.5, 1)", "distance_to_the_next_conduction_band_eV": 0.26, "hole_mass_mₑ": 3.9, "hole_masses_by_direction_mₑ": {"in the ab plane": 7.2, "along c": 2.0}, "hole_density_of_states_mass_mₑ": 4.9, "effective_density_of_valence_states_at_300_K_per_cm3": 2.7e+20, "valence_top_at": "Γ", "distance_to_the_next_valence_band_eV": 0.0}, "structure": {"cell": {"a": 6.478, "c": 17.856}, "sites": [["Li", "3a", 0, 0, 0], ["Li", "3a", 0, 0, 0.4962], ["Ca", "3a", 0, 0, 0.1964], ["Mg", "3a", 0, 0, 0.6923], ["Cl", "9b", 0.0107, 0.3384, 0.7633], ["Cl", "9b", 0.0204, 0.7081, 0.6023]], "relaxed_in": "r²SCAN", "starting_structure": "a calculated one from the Alexandria database"}, "ground_state": {"method": "r²SCAN", "program": "dft", "energy_above_hull_meV_per_atom": 24, "magnetic_order": "none"}, "notes_on_the_results": {"notes": ["HSE06 puts the conduction bottom at Γ, so the electrons' masses may differ from these."]}, "run_times": {"this_property": ["r²SCAN single point with band energies (10 atoms, 50 k-points, bands at 56 k-points): 12 s on 4 vCPUs (Intel Xeon).", "r²SCAN single point with band energies, 4 runs (10 atoms, 50 k-points): from 6 s (bands at 298 k-points) to 23 s (bands at 320 k-points) on 16 vCPUs, summing to 59 s.", "BoltzTraP2, band interpolation and Boltzmann transport (10 atoms, 10 bands, 576 irreducible k-points): 10 s on 4 vCPUs (AMD EPYC).", "Together these used 17 vCPU-minutes."]}}